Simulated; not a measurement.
{"formula": "Ba3MgSi2O8", "space_group": "P-3", "property": "Seebeck coefficient against doping and temperature", "of": {"carriers": "holes"}, "method": {"name": "Boltzmann equation at a constant relaxation time, on HSE06's bands with spin–orbit coupling, as our own script fitted them to its levels and r²SCAN's", "program": "The DFT code and BoltzTraP2 26.3.1", "known_error": "In our only tests with gaps over 1 eV in r²SCAN, on three oxides and TiCoSb, whose gaps reach 2.2 eV, it fell short of all 14 measured coefficients, typically by a third. Our checks add no k-points between the lines that a note describes, so a value can occasionally be off by several times what they show, above all where many bands cross near an edge, as in a supercell."}, "notes": ["Each mass is that of one parabolic band with as many holes and the same conductivity or Seebeck coefficient.", "The values without an axis are for grains of all orientations side by side.", "While one sign of carrier conducts, the coefficient depends on how the relaxation time changes with energy, and not on its length. The second set of values has scattering in proportion to the density of states, which in doped crystals missed measurements by more, nearly always falling short, and sometimes had the wrong sign.", "Doping only moves the Fermi level in the static crystal's bands, which is crude at 10²¹ per cm³. Phonon drag and polarons are left out, and whether the crystal can be so doped or so heated isn't calculated.", "The remaining notes are on the crystal's structure and ground state.", "The gap in r²SCAN is typically 20 to 30% too narrow, by our tests."], "caution": "Some of these results are doubtful; see the notes after them.", "values": {"net_doping_per_cm3": [1e+18, 1e+19, 1e+20, 1e+21], "seebeck_coefficient_microvolt_per_K": {"300 K": [720, 521, 323, 135], "600 K": [796, 597, 399, 206], "900 K": [838, 640, 442, 246]}, "seebeck_coefficient_with_scattering_by_density_of_states_microvolt_per_K": {"300 K": [693, 494, 295, 84], "600 K": [757, 558, 360, 166], "900 K": [806, 607, 409, 215]}, "seebeck_coefficient_by_axis_microvolt_per_K": {"a": {"300 K": [759, 561, 366, 189], "600 K": [831, 633, 434, 236], "900 K": [864, 665, 467, 268]}, "c": {"300 K": [711, 512, 314, 120], "600 K": [784, 585, 387, 194], "900 K": [828, 630, 431, 236]}}, "conductivity_over_relaxation_time_1e18_per_ohm_m_s": {"300 K": [0.0056, 0.056, 0.55, 4.8], "600 K": [0.004, 0.04, 0.39, 3.6], "900 K": [0.0032, 0.032, 0.31, 3.0]}, "conductivity_over_relaxation_time_by_axis_1e18_per_ohm_m_s": {"a": {"300 K": [0.0015, 0.015, 0.15, 1.5], "600 K": [0.0015, 0.015, 0.15, 1.5], "900 K": [0.0014, 0.014, 0.14, 1.3]}, "c": {"300 K": [0.014, 0.14, 1.4, 11], "600 K": [0.0089, 0.089, 0.88, 7.8], "900 K": [0.0068, 0.068, 0.67, 6.3]}}, "fermi_level_below_the_valence_band_top_eV": {"300 K": [-0.16, -0.1, -0.04, 0.03], "600 K": [-0.38, -0.26, -0.14, -0.01], "900 K": [-0.61, -0.44, -0.26, -0.07]}, "conductivity_mass_in_electron_masses": {"300 K": [5.0, 5.0, 5.1, 5.8], "600 K": [7.1, 7.1, 7.2, 7.8], "900 K": [8.9, 8.9, 9.0, 9.5]}, "seebeck_mass_in_electron_masses": {"300 K": [5.8, 5.8, 5.7, 5.3], "600 K": [5.2, 5.2, 5.2, 5.0], "900 K": [4.8, 4.8, 4.8, 4.7]}, "highest_power_factor_over_relaxation_time_1e10_W_per_m_K2_s": {"300 K": 9.2, "600 K": 15, "900 K": 18}, "doping_at_that_power_factor_per_cm3": {"300 K": 6e+20, "600 K": 1e+21, "900 K": 1e+21}, "seebeck_coefficient_at_that_power_factor_microvolt_per_K": {"300 K": 172, "600 K": 206, "900 K": 246}, "gap_of_these_bands_eV": 6.6}, "structure": {"cell": {"a": 9.727, "c": 7.284}, "sites": [["Ba", "1a", 0, 0, 0], ["Ba", "2d", "1/3", "2/3", 0.0085], ["Ba", "6g", 0.0021, 0.3341, 0.6811], ["Mg", "1b", 0, 0, 0.5], ["Mg", "2d", "1/3", "2/3", 0.5178], ["Si", "6g", 0.0093, 0.3379, 0.2427], ["O", "6g", 0.0013, 0.8254, 0.6756], ["O", "6g", 0.0514, 0.3572, 0.0275], ["O", "6g", 0.1562, 0.6656, 0.701], ["O", "6g", 0.1558, 0.4903, 0.3513]], "relaxed_in": "r²SCAN", "starting_structure": "a calculated one from the Materials Project"}, "ground_state": {"method": "r²SCAN", "program": "dft", "energy_above_hull_meV_per_atom": 3, "magnetic_order": "none"}, "notes_on_the_results": {"notes": ["The holes are so heavy that they may hop rather than move in bands, which the calculation assumes.", "The bands are r²SCAN's, corrected by a fit to HSE06's own levels at 45 k-points. Near the edges the fit misses a point that is left out of it by about 6 meV, on average.", "The bands have a gap of 6.60 eV, against a gap of 5.58 eV in r²SCAN with spin–orbit coupling.", "Within 0.3 eV of their top, the valence bands have maxima at Γ (one valley), at Γ (one valley, 0.07 eV lower), at a point near k = (0.67, −0.33, 0.08) (2 valleys, 0.07 eV lower), at A (one valley, 0.11 eV lower) and further off at other points. Here k is in the reciprocal axes of the conventional cell. Valleys with a barrier of under 15 meV between them count as one. Where two bands cross, the interpolation can make the crossing look like a valley.", "The sums count the calculated bands' states within 1.2 eV of the band edges, with BoltzTraP2's limit on the Fermi function's argument (fd._FD_XMAX) set to 60. For the second set, our script finds the mean squared velocity at each energy in bins of 0.005 meV, on up to eight randomly shifted k-meshes.", "BoltzTraP2 interpolated the bands from 390 k-points that symmetry leaves distinct, and misses further points near the edges by about 2 meV. The crystal's lattice planes lie up to 8.4 Å apart, so each k-point near a band edge was put on a line of 16 across the zone, at right angles to those planes. As a check, the sums were repeated with lines of half as many, with other random shifts. That changes the given tables of Seebeck coefficients and conductivities by 3% or less, with a coefficient's size taken as at least 86 μV/K and at most 500.", "The highest power factor is sought among the dopings of 10¹⁷ to 10²¹ per cm³ that give the coefficient the carriers' own sign, and leave the Fermi level within 0.5 eV of the gap. At 600 and 900 K it is still rising at one of those limits."]}, "run_times": {"this_property": ["r²SCAN+SOC single point with band energies, 5 runs (42 atoms, 18 k-points): from 14 s (bands at 3 k-points) to 2.8 min (bands at 43 k-points) on 16 vCPUs, summing to 5.7 min.", "Gaussian-process model of a hybrid's correction to the bands, 4 runs: 2 to 3 s each on 4 vCPUs (AMD EPYC), summing to 9 s.", "HSE06+SOC single point with band energies, 7 runs (42 atoms, 9 k-points, bands at 6 k-points, light settings): 4.4 to 8.1 min each on 32 vCPUs (Intel Xeon), summing to 47 min.", "r²SCAN+SOC single point with band energies, 7 runs (42 atoms, 18 k-points): from 1.9 min (bands at 47 k-points) to 8.3 min (bands at 46 k-points) on 16 vCPUs (Intel Xeon), summing to 29 min.", "BoltzTraP2, band interpolation and Boltzmann transport, 2 runs (42 atoms, 32 bands): 27 s (390 irreducible k-points) and 30 s (132 irreducible k-points) on 4 vCPUs (AMD EPYC).", "BoltzTraP2, band interpolation and search for valleys (42 atoms, 32 bands, 73 irreducible k-points): 3 s on 4 vCPUs (AMD EPYC).", "Together these used 34 vCPU-hours."]}}